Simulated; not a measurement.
{"formula": "Na3NpCl6", "space_group": "R-3", "property": "electric field gradients and quadrupole couplings", "method": {"name": "r²SCAN+U (U = 1 eV on Np)", "program": "dft", "known_error": "In our tests on 74 crystals, none a known magnet or with a U, 83 quadrupole couplings lay typically 10% from the measured ones, but small ones can be far off, and in four salts with nearly degenerate d orbitals Fe's Mössbauer splittings were mostly 1.6 to 3 times too large."}, "notes": ["The gradients are for atoms at rest. Vzz is the tensor's principal value of largest size. A coupling is the size of eQVzz/h, for the isotope's tabulated quadrupole moment Q (Stone, IAEA, INDC(NDS)-0833, 2021). A site's number counts its element's sites in the structure's order.", "Spin–orbit coupling is left out, which can move the gradients at and beside Np. In our tests it moved some heavy elements' by next to nothing, and Bi's in Bi₂Se₃ by over half.", "The gradients are those of the magnetic state, whose order, uneven filling of the orbitals or slight distortion can give a site a gradient or an asymmetry that the structure's symmetry forbids. Where it makes a site's atoms differ, the largest is given. An NQR line leaves out the hyperfine field of that order, which would split it.", "The remaining notes are on the crystal's structure and ground state.", "The ground state's moments on neptunium are the spins alone, without the orbital moments that spin–orbit coupling brings. The real moments on neptunium, and their order, may be quite different, or they may vanish.", "r²SCAN+U can choose the wrong magnetic order, or give one to a crystal that really has none."], "caution": "The crystal's structure or ground state is in some doubt; see the notes after the results.", "values": {"sites": {"Na1": {"Vzz_1e21_V_per_m2": 0.017, "asymmetry": 0.0, "isotope": "23Na", "quadrupole_coupling_size_MHz": 0.042, "highest_NQR_line_MHz": 0.021}, "Na2": {"Vzz_1e21_V_per_m2": 0.32, "asymmetry": 0.0, "isotope": "23Na", "quadrupole_coupling_size_MHz": 0.797, "highest_NQR_line_MHz": 0.399}, "Np": {"Vzz_1e21_V_per_m2": null}, "Cl": {"Vzz_1e21_V_per_m2": 3.57, "asymmetry": 0.2, "Vzz_axis": "towards a neighbouring Np", "isotope": "35Cl", "quadrupole_coupling_size_MHz": 7.06, "highest_NQR_line_MHz": 3.55}}}, "structure": {"cell": {"a": 6.989, "c": 19.768}, "sites": [["Na", "3a", 0, 0, 0], ["Na", "6c", 0, 0, 0.3096], ["Np", "3b", 0, 0, 0.5], ["Cl", "18f", 0.0176, 0.3131, 0.5889]], "relaxed_in": "r²SCAN+U (U = 1 eV on Np)", "starting_structure": "a calculated one from the Alexandria database"}, "ground_state": {"method": "r²SCAN+U", "program": "dft", "energy_above_hull_meV_per_atom": 39, "magnetic_order": "ferromagnetic", "kind_of_order_is_decided_in_this_method": false}, "notes_on_the_results": {"notes": ["In 10²¹ V/m², Vzz comes out as −24.0 (asymmetry 0.00) at Np. That isn't given as a value, since the f shell may be partly filled, and this calculation can't be relied on for which of its orbitals are filled.", "By Löwdin's projections, Cl's p orbital along the axis of Vzz holds 1.81 electrons, and the two across it 1.90 each on average. These counts move charge from anions to cations, so they compare only between sites with like neighbours, and to about 0.03 electron. In our tests an imbalance of under 0.2 electron followed the gradient poorly.", "The remaining notes are on the crystal's structure and ground state.", "The magnetic order is undecided, since the lowest states are too close to rank with confidence.", "The electrons with a U may settle in several states, and this is the lowest that a search found in this cell."]}, "run_times": {"this_property": ["r²SCAN+U single point with electric field gradients (10 atoms, 200 k-points, spin-polarised): 16 s on 16 vCPUs (Intel Xeon).", "r²SCAN+U single point (10 atoms, 200 k-points, spin-polarised): 22 s on 16 vCPUs (Intel Xeon).", "Together these used 10 vCPU-minutes."]}}